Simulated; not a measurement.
{"formula": "TlMnF4", "space_group": "C2/c", "property": "refractive index and optical absorption", "method": {"name": "r²SCAN+U by independent particles, moved to HSE06's gap, without excitons, local fields, phonons or spin–orbit coupling", "program": "dft", "known_error": "We have no test on magnets, and in our tests on 54 other crystals with direct gaps over 1.2 eV, it missed the refractive index measured below the gap by 3% on average."}, "notes": ["In a magnet one shift for all transitions is crude, and those within an ion's own shell, which colour many such crystals, are missing. If p, d or f levels of Tl form a band edge, spin–orbit coupling mixes them, which can brighten a weak or forbidden transition, though not one that parity forbids, and can shrink the spread between polarisations.", "The onsets share the error of HSE06's gap. In our tests on 44 magnetic insulators of 3d metals, HSE06 missed the measured gap, mostly an edge of absorption, by 0.7 eV on average, and was usually too wide.", "Coordinates of k are in the reciprocal axes of the conventional cell.", "The remaining notes are on the crystal's structure and ground state.", "In our tests on five chlorides and bromides, the gap in r²SCAN with a U was up to 1.5 eV too narrow. We have tested no fluoride, whose gap may be several eV too narrow.", "r²SCAN+U can choose the wrong magnetic order, or give one to a crystal that really has none."], "caution": "The crystal's structure or ground state is in some doubt; see the notes after the results.", "structure": {"cell": {"a": 13.368, "b": 5.402, "c": 5.414, "beta": 111.93}, "sites": [["Tl", "4e", 0, 0.229, 0.25], ["Mn", "4c", 0.25, 0.25, 0], ["F", "8f", 0.1098, 0.3537, 0.9089], ["F", "8f", 0.2082, 0.0686, 0.6826]], "relaxed_in": "r²SCAN+U (U = 1.7 eV on Mn)", "starting_structure": "a calculated one from the Materials Project"}, "values": {"refractive_index_at_long_wavelengths": 1.76, "electronic_permittivity": 3.11, "refractive_index_at_589_nm": 1.81, "refractive_index_at_589_nm_by_polarisation": {"at 7° from a": 1.79, "along b": 1.81, "nearly perpendicular to the ab plane": 1.83}, "birefringence_at_long_wavelengths": 0.022, "birefringence_at_589_nm": 0.04, "abbe_number": 22, "onset_of_direct_absorption_at_1_per_μm_eV": 3.6, "onset_above_band_gap_eV": 0.03, "onset_of_direct_absorption_at_10_per_μm_eV": 3.69, "direct_absorption_at_589_nm_per_μm": 0, "efficiency_of_an_ideal_solar_cell_0.5_μm_thick_by_direct_absorption_percent": 0.9}, "ground_state": {"method": "r²SCAN+U", "program": "dft", "energy_above_hull_meV_per_atom": 0, "magnetic_order": "ferromagnetic", "kind_of_order_is_decided_in_this_method": false}, "notes_on_the_results": {"notes": ["Every transition is moved up by 1.54 eV, which makes the least direct gap 3.60 eV, as in HSE06. The band gap in HSE06 is 3.57 eV, and without phonons nothing is absorbed between the two.", "The transition across r²SCAN+U's least direct gap, at a point near k = (0, 0.22, 0), is weak: its Kane energy 2|p|²/m is 0.25 eV, as a mean over polarisations. No transition at that point up to 3.0 eV higher has a mean Kane energy of 1 eV. But absorption is strong just above that gap, so the transition across the least direct gap doesn't describe the edge.", "Some polarisation reaches 1 per μm at 3.60 eV, and at 4.24 eV all of them do, a spread of 0.64 eV. The first polarisation lies along b and the last at 4° from a, 90° apart.", "Up to 11 eV, the mean ε₂, smoothed, has 6 peaks, of which the lowest in energy and the most prominent are 1.1 at 3.8 eV, 3.5 at 7.4 eV, 4.9 at 8.6 eV and 4.8 at 9.5 eV.", "The remaining notes are on the crystal's structure and ground state.", "The magnetic order is undecided, since the lowest states are too close to rank with confidence.", "The gap depends on the order: in r²SCAN+U and on the same k-points, another state, with opposed spins and no net moment, has a gap that is 0.13 eV wider."]}, "run_times": {"this_property": ["HSE06 single point with band energies (12 atoms, 48 k-points, bands at 5 k-points, spin-polarised): 31 s on 16 vCPUs (AMD EPYC).", "r²SCAN+U single point with independent-particle optics, 2 runs (12 atoms, 256 k-points, spin-polarised): 30 s (1 k-point for the optics, 28 empty bands) and 4.6 min (49 empty bands) on 16 vCPUs (AMD EPYC).", "Together these used 90 vCPU-minutes."]}}